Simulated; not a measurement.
{"formula": "HfCrFeAl", "space_group": "F-43m", "property": "refractive index and optical absorption", "method": {"name": "r²SCAN by independent particles, moved to HSE06's gap, without excitons, local fields, phonons or spin–orbit coupling", "program": "dft", "known_error": "We have no test on magnets, and in our tests on 54 other crystals with direct gaps over 1.2 eV, it missed the refractive index measured below the gap by 3% on average."}, "notes": ["In a magnet one shift for all transitions is crude, and those within an ion's own shell, which colour many such crystals, are missing.", "HSE06 can open a false gap in a magnetic chalcogenide, pnictide or intermetallic compound of V, Cr, Fe, Co or Ni that is really a metal, or make a real gap far too wide: in one of our tests three times the measured one.", "The onsets share the error of HSE06's gap. In our tests on 44 magnetic insulators of 3d metals, HSE06 missed the measured gap, mostly an edge of absorption, by 0.7 eV on average, and was usually too wide.", "The remaining notes are on the crystal's structure and ground state.", "r²SCAN puts the magnetic metals Cr, Fe and Co too low in energy beside many of their compounds, so one that has been made can seem unstable, most of all where that element is among its competing phases.", "In an intermetallic compound, boride, carbide or silicide of a transition metal, the gap in r²SCAN can be too wide as well as too narrow.", "r²SCAN can choose the wrong magnetic order, or give one to a crystal that really has none."], "caution": "Some of these results are doubtful; see the notes after them.", "values": {"refractive_index_at_long_wavelengths": 4.36, "electronic_permittivity": 19.0, "refractive_index_at_589_nm": 6.3, "abbe_number": null, "onset_of_direct_absorption_at_1_per_μm_eV": 1.7, "onset_above_band_gap_eV": 0.47, "onset_of_direct_absorption_at_10_per_μm_eV": 2.07, "direct_absorption_at_589_nm_per_μm": 12, "efficiency_of_an_ideal_solar_cell_0.5_μm_thick_by_direct_absorption_percent": 18.9}, "structure": {"cell": {"a": 6.174}, "sites": [["Hf", "4a", 0, 0, 0], ["Cr", "4c", 0.25, 0.25, 0.25], ["Fe", "4d", 0.75, 0.75, 0.75], ["Al", "4b", 0.5, 0.5, 0.5]], "relaxed_in": "r²SCAN", "starting_structure": "a calculated one from the Open Quantum Materials Database"}, "ground_state": {"method": "r²SCAN", "program": "dft", "energy_above_hull_meV_per_atom": 84, "magnetic_order": "ferrimagnetic"}, "notes_on_the_results": {"notes": ["Every transition is moved up by 0.57 eV, which makes the least direct gap 1.67 eV, as in HSE06. The band gap in HSE06 is 1.23 eV, and without a phonon or the flip of a spin nothing is absorbed between the two.", "The transition across r²SCAN's least direct gap, at Γ, is allowed: its Kane energy 2|p|²/m is 1.3 eV, as a mean over polarisations. Several states lie at each end, and the Kane energy is summed over those at one end.", "Up to 9 eV, the mean ε₂, smoothed, has peaks of 46 at 2.7 eV and 19 at 4.9 eV.", "Light of 589 nm lies above the direct gap, so the index there is the real part of a complex one, which we haven't tested and which can change fast with the wavelength. The index rises by 0.7852 from 656 to 486 nm, for an Abbe number of 6.8, which doesn't count, since the crystal absorbs at or near those wavelengths.", "Sunlight (AM1.5G) offers 38.4 mA/cm² above the band gap of 1.23 eV, of which a film 500 nm thick on a mirror, with no reflection at its front, absorbs 22.2. With only the radiative loss of a perfect absorber with that gap, a film's efficiency would be 18.9%."]}, "run_times": {"this_property": ["HSE06 single point with band energies (4 atoms, 5×5×5 k-mesh, bands at 2 k-points, spin-polarised): 39 s on 16 vCPUs (Intel Xeon).", "HSE06 single point (4 atoms, 5×5×5 k-mesh, spin-polarised): 13 s on 16 vCPUs (Intel Xeon).", "r²SCAN single point with independent-particle optics, 2 runs (4 atoms, 9×9×9 k-mesh, spin-polarised): 31 s (1 k-point for the optics, 22 empty bands) and 1.8 min (29 empty bands) on 4 vCPUs (Intel Xeon).", "Together these used 23 vCPU-minutes."]}}